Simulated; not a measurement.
{"formula": "Ca3Au3In", "space_group": "C2/m", "property": "Bader charges", "method": {"name": "r²SCAN, with Bader's analysis of the density", "program": "our DFT code", "known_error": "In our tests on over 100 crystals, our DFT code's and VASP's mean charges of an element differed by 0.01 e in the median, and by about 0.3 e at most, in perchlorates, where our DFT code's match a calculation with all the electrons."}, "notes": ["Sites are numbered by element in the order of the structure's list, and are given only where an element's atoms differ by 0.05 e or more.", "A Bader charge is not an oxidation state: in a salt it's usually smaller, and in an alloy it also counts how the atoms share the space.", "Our own script averages the atoms' charges, and gives any maximum of the density on a bond between two like atoms of a non-metal or metalloid to those atoms.", "Electrons between the atoms, as in an electride, count as an atom's unless the density has a maximum there.", "The values leave out spin–orbit coupling."], "caution": "The crystal's structure or ground state is in some doubt; see the notes after the results.", "values": {"mean_charges_e": {"Ca": 1.41, "Au": -1.42, "In": 0.03}, "charges_of_unlike_sites_e": {"Au1": -1.28, "Au2": -1.41, "Au3": -1.56}, "mean_basin_volumes_Å3": {"Ca": 15.1, "Au": 35.3, "In": 25.4}}, "structure": {"cell": {"a": 11.716, "b": 4.294, "c": 14.914, "beta": 109.63}, "sites": [["Ca", "4i", 0.0112, 0, 0.3779], ["Ca", "4i", 0.1109, 0, 0.924], ["Ca", "4i", 0.2366, 0, 0.2236], ["Au", "4i", 0.3755, 0, 0.4537], ["Au", "4i", 0.3865, 0, 0.9243], ["Au", "4i", 0.4864, 0, 0.772], ["In", "4i", 0.2734, 0, 0.6036]], "relaxed_in": "r²SCAN", "starting_structure": "a calculated one from the Alexandria database"}, "ground_state": {"method": "r²SCAN", "program": "our DFT code", "energy_above_hull_meV_per_atom": 66, "magnetic_order": "none"}, "notes_on_the_results": {"notes": ["The remaining notes are on the crystal's structure and ground state.", "The crystal lies 66 meV per atom above another structure of this formula, one from the Materials Project in space group Pnma."]}, "run_times": {"this_property": ["Our DFT code, r²SCAN single point with Bader charges (14 atoms, 288 k-points): 32 s on 16 vCPUs (Intel Xeon)."]}}